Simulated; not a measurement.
{"formula": "Au3In2Ga", "space_group": "Cmcm", "property": "Mössbauer parameters", "of": {"nucleus": "197Au"}, "method": {"name": "r²SCAN", "program": "dft", "known_error": "Those of linear gold(I) were 11 to 38% too small, and those of square-planar gold(III) up to 1.9 mm/s off, most of all where the measured one is near zero."}, "notes": ["Spin–orbit coupling is left out, which can move the gradients at and beside Au and In. In our tests it moved some heavy elements' by next to nothing, and Bi's in Bi₂Se₃ by over half.", "The line was fitted to shifts from −1.47 to +2.45 mm/s, so one outside that range may be further off."], "structure": {"cell": {"a": 11.803, "b": 7.364, "c": 5.75}, "sites": [["Au", "4a", 0, 0, 0], ["Au", "8e", 0.3578, 0, 0], ["In", "8g", 0.1778, 0.1712, 0.25], ["Ga", "4c", 0, 0.6999, 0.25]], "relaxed_in": "r²SCAN", "starting_structure": "a calculated one from the Alexandria database"}, "values": {"sites": {"Au1": {"isomer_shift_mm_per_s": null, "quadrupole_splitting_mm_per_s": -1.75, "Vzz_1e21_V_per_m2": -16.4, "asymmetry": 0.25, "Vzz_axis": "towards a neighbouring Au"}, "Au2": {"isomer_shift_mm_per_s": null, "quadrupole_splitting_mm_per_s": -1.75, "Vzz_1e21_V_per_m2": -16.0, "asymmetry": 0.41, "Vzz_axis": "towards a neighbouring Au"}}}, "ground_state": {"method": "r²SCAN", "program": "dft", "energy_above_hull_meV_per_atom": 9, "magnetic_order": "none"}, "notes_on_the_results": {"notes": ["The parameters are for atoms at rest. Velocities are for the γ ray of 77.3 keV. The splitting has the sign of eQVzz, for the ground level's tabulated quadrupole moment Q of +547 mb (Stone, IAEA, INDC(NDS)-0833, 2021). A site's number counts its element's sites in the structure's order.", "At Au1 the isomer shift comes out as +2.97 mm/s.", "At Au2 the isomer shift comes out as +2.77 mm/s.", "By Löwdin's projections in the DFT code, Au1's d orbitals hold 9.61 electrons, and dxy + dx²−y² − (dxz + dyz)/2 − dz² is +0.02, with z along the axis of Vzz; Au2's d orbitals hold 9.62 electrons, and dxy + dx²−y² − (dxz + dyz)/2 − dz² is +0.01, with z along the axis of Vzz. These counts move charge from anions to cations, so they compare only between sites with like neighbours, and to about 0.03 electron. A positive imbalance makes Vzz more positive, but uneven p orbitals, which aren't counted, often outweigh it.", "The isomer shift is against a source in Pt, from the density at the nucleus by a straight line that is fitted to the measured shifts of 12 sites. It misses those by nearly a fifth of their range, so the shift isn't given as a value."]}, "run_times": {"this_property": ["r²SCAN single point with electric field gradients (12 atoms, 756 k-points): 2.0 min on 4 vCPUs (Intel Xeon).", "r²SCAN single point with electric field gradients on a coarser k-mesh as a check (12 atoms, 360 k-points): 13 s on 4 vCPUs (AMD EPYC).", "r²SCAN single point (12 atoms, 360 k-points): 16 s on 16 vCPUs (AMD EPYC).", "Together these used 13 vCPU-minutes."]}}